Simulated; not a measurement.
{"formula": "Cu2CdSiSe2S2", "space_group": "C2", "property": "point defect", "of": {"defect": "P on Si's site"}, "method": {"name": "HSE06 supercell at one k-point, with the atoms held where r²SCAN left them after a search in PBEsol, and corrected for its size", "program": "VASP 6.6.1, with our DFT code for the band gap and the permittivities, our DFT code for the step to the valence-band top, and pydefect 0.10.1 for the correction", "known_error": "Twenty donors' levels were 0.13 eV from measured ones on average, but the eight deeper than 0.1 eV were 0.3 off and the worst 1.2. Any check of this hybrid's levels against measurement, here or in the notes, used r²SCAN's step from the supercell's highest filled level to the valence-band top. None was repeated with the hybrid's own step, which is used here. That step is calculated in our DFT code, and is taken to be the same in VASP."}, "notes": ["Charges from +1 to −3 were calculated, in a supercell of 48 atoms whose images lie 10.3 Å apart. There, at one mean-value k-point, away from Γ, VASP relaxed 20 defect structures with PBEsol, and then, with r²SCAN, the best at each charge that the defect held. A relaxation stops, often at its first step in the second functional, once it is predicted to gain under 4 meV more in the first or 8 meV in the second, and that gain is counted. One that runs out of steps may have up to 50 meV left. The size correction (after Kumagai and Oba) uses a static permittivity of 9.6 to 10.7 by axis.", "Only the nearest neighbours are listed, so longer bonds may be left out.", "The remaining notes are on the crystal's structure and ground state.", "r²SCAN puts Cu's and Ag's filled d levels too high, so such a compound's gap is typically 0.6 to 1.1 eV too narrow, and can close."], "caution": "Some of these results are doubtful; see the notes after them.", "values": {"host_band_gap_eV": 1.86, "stable_charges": [1, 0, -1], "transition_levels": [{"charges": "+1/0", "above_valence_band_eV": 1.51, "below_conduction_band_eV": 0.35}, {"charges": "0/-1", "above_valence_band_eV": 1.58, "below_conduction_band_eV": 0.28}]}, "structure": {"cell": {"a": 11.878, "b": 5.59, "c": 5.598, "beta": 117.18}, "sites": [["Cu", "4c", 0.2504, 0, 0.2791], ["Cd", "2a", 0, 0.4972, 0], ["Si", "2b", 0, 0.018, 0.5], ["Se", "4c", 0.1342, 0.7866, 0.8546], ["S", "4c", 0.1269, 0.2277, 0.4059]], "relaxed_in": "r²SCAN", "starting_structure": "a calculated one from the Open Quantum Materials Database"}, "ground_state": {"method": "r²SCAN", "program": "our DFT code", "energy_above_hull_meV_per_atom": 12, "magnetic_order": "none"}, "notes_on_the_results": {"notes": ["VASP then ran HSE06 on four of the defect's structures and on the perfect cell, with the atoms held. Those are the states that were stable in r²SCAN or might become so, and the hybrid hasn't tested any other charge. The valence-band top is the perfect cell's highest level, moved by HSE06's own step from its k-point to the true top, and the gap of 1.9 eV is HSE06's by our DFT code. The step from the perfect cell's highest filled level to the valence-band top is 0.23 eV, by two HSE06 runs in our DFT code on r²SCAN's structures: the perfect supercell at its one k-point, and the crystal's own cell on a k-mesh. Having only one k-point shifts that level, usually downwards through the exact exchange, and counting the step from it cancels that error.", "As the Fermi level rises through the gap, the defect's charge goes from +1 to 0, then −1. (+1/0) lies 1.51 eV above the valence-band top and 0.35 eV below the conduction-band bottom. (0/−1) lies 1.58 eV above the valence-band top and 0.28 eV below the conduction-band bottom.", "Counting from the valence-band top, the study from r²SCAN's energies, in the same gap, has (+1/0) at 1.43 eV; (0/−1) at 1.58 eV.", "At a charge of +1, it has 2 S at 2.12 Å and 2 Se at 2.29 Å, where Si had 2 S at 2.16 Å and 2 Se at 2.29 Å. At a charge of 0, with one unpaired electron and 76% of the atoms' spin on two Se, one P and two S, it has 2 S at 2.22 Å and 2 Se at 2.41 Å, where Si had 2 S at 2.16 Å and 2 Se at 2.29 Å. At a charge of −1, it has 2 S at 2.39 to 2.42 Å and 2 Se at 2.44 Å, where Si had 2 S at 2.16 Å and 2 Se at 2.29 Å, and lies 0.3 Å off the site.", "The charge 0 is stable by only 0.04 eV, which is within this method's error, so it may not be stable at all."]}, "run_times": {"this_property": ["Our DFT code, r²SCAN single point (8 atoms, 60 k-points): 9 s on 4 vCPUs (Intel Xeon 6975P-C).", "Our DFT code, HSE06 single point with band energies (8 atoms, 5×5×5 k-mesh, bands at 2 k-points): 2.1 min on 16 vCPUs (AMD EPYC).", "Our DFT code, r²SCAN single point with band energies (8 atoms, 128 k-points, bands at 4 k-points): 16 s on 4 vCPUs (AMD EPYC).", "Our DFT code, r²SCAN DFPT Γ-point phonons, permittivity and Born charges with their ground state (8 atoms, 128 k-points, 363-point k-mesh for the density and further k-points of its own for the field's response): 6.0 min on 4 vCPUs (Intel Xeon 6975P-C).", "pydefect, finite-size charge corrections, 24 runs: 2 to 4 s each on 4 vCPUs (AMD EPYC), summing to 72 s.", "Our DFT code, HSE06 single point of the perfect supercell for the step to the valence-band top (48 atoms, 1 k-point): 87 s on 16 vCPUs (Intel Xeon).", "Our DFT code, HSE06 single point with band edges for the step to the valence-band top (8 atoms, 125 k-points): 99 s on 16 vCPUs (Intel Xeon).", "Its runs, timed or not, include those on the perfect crystal, and the semilocal search for the defect's structures."]}}